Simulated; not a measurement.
{"formula": "Ca2ZrTiO6", "space_group": "P2_1/c", "property": "lattice thermal conductivity", "of": {"temperature_K": 600}, "method": {"name": "the phonons' Boltzmann equation with three-phonon, four-phonon and isotope scattering, and wave-like tunnelling between branches, on forces from r²SCAN", "program": "The DFT code, phono3py 4.13 and FourPhonon 1.3, with our own scripts for the force constants", "known_error": "In our test of r²SCAN near 300 K on 7 crystals with such strongly damped phonons, it was typically a factor of 1.4 from the measured value, and mostly too low."}, "notes": ["Zr and Ti are ordered here on sites with like surroundings, over which a real sample may mix them at random. The conductivity is the ordered model's. Scattering by disorder is left out, so the disordered alloy's may be several times lower, above all where it mixes unlike masses.", "The conductivity is a mean over directions, for the perfect lattice as it is at 0 K, whether or not that survives to this temperature.", "The force constants were fitted to the forces in 70 randomly displaced supercells, with Born charges found by perturbation theory with r²SCAN.", "The strongest bonds set the cubic forces' share, which says little of a loosely held atom.", "The carriers' medians are weighted by the heat that each mode carries, and that of the free path needn't be the product of the other two. These medians follow whichever modes still carry the heat, so more scattering can raise them.", "Branches are counted from the lowest at each wavevector.", "The phonons' mesh has 315 wavevectors, and a listed mode's share of the heat is that of all its equivalent wavevectors together. The modes nearest Γ also stand for the longer waves that the mesh misses, so their shares, and those of the lowest frequencies, depend on the mesh. The four-phonon rates are sampled at random, so the lifetime and share of a mode that is scattered mostly that way can be far off.", "Tunnelling between branches is in the conductivity, and is left out of the shares of the heat and of the medians.", "An element's sites are numbered in the order in which the structure lists them.", "Wavevectors q are in the reciprocal axes of the conventional cell.", "The remaining notes are on the crystal's structure and ground state.", "In a wide-gap oxide of Ti, V, Nb, Ta, Mo or W, the gap in r²SCAN is typically 0 to 15% below the measured edge of absorption, by our tests."], "caution": "Some of these results are doubtful; see the notes after them.", "structure": {"cell": {"a": 5.47, "b": 5.62, "c": 9.523, "beta": 124.81}, "sites": [["Ca", "4e", 0.2623, 0.0491, 0.7501], ["Zr", "2a", 0, 0, 0], ["Ti", "2d", 0.5, 0, 0.5], ["O", "4e", 0.1645, 0.0303, 0.2582], ["O", "4e", 0.2601, 0.6975, 0.0487], ["O", "4e", 0.3556, 0.2119, 0.0503]], "relaxed_in": "r²SCAN", "starting_structure": "a calculated one from the Alexandria database"}, "values": {"conductivity_W_per_m_K": 2.6, "conductivity_by_axis_W_per_m_K": {"a": 2.6, "b": 2.6, "c": 2.6}, "principal_conductivities_W_per_m_K": [2.6, 2.6, 2.7], "isotopically_pure_conductivity_W_per_m_K": 2.6, "conductivity_in_100_nm_grains_W_per_m_K": 2.4, "conductivity_by_axis_within_one_100_nm_grain_W_per_m_K": {"a": 2.5, "b": 2.4, "c": 2.4}, "frequency_below_which_heat_is_carried_in_100_nm_grains_cm-1": {"50%": 98, "90%": 318}, "percent_of_heat_by_the_lowest_three_branches_in_100_nm_grains": 59, "lattice_thermal_diffusivity_mm2_per_s": 0.81, "isochoric_heat_capacity_MJ_per_m3_K": 3.23, "heat_carriers": {"median_free_path_nm": 6.9, "median_speed_km_per_s": 3.6, "median_lifetime_ps": 1.6, "percent_of_heat_capacity_that_carries_half_the_heat": 0.61}, "frequency_below_which_heat_is_carried_cm-1": {"50%": 92, "90%": 301}, "percent_of_heat_by_frequency_cm-1": {"0 to 50": 17, "50 to 100": 40, "100 to 150": 14, "150 to 200": 8, "200 to 250": 6, "250 to 300": 5, "300 to 350": 3, "350 to 400": 2, "400 to 450": 3, "over 450": 2}, "percent_of_heat_by_branch": {"1": 21, "2": 20, "3": 23, "4": 2, "5": 1, "6": 1, "7 to 60": 32}, "modes_that_carry_the_most_heat": [{"branch": 3, "at": "q = (1/9, 0, 0)", "equivalent_wavevectors": 2, "frequency_cm-1": 66, "speed_km_per_s": 7.7, "lifetime_ps": 5.1, "percent_of_heat": 3.8}, {"branch": 3, "at": "q = (1/9, 0, −1/5)", "equivalent_wavevectors": 2, "frequency_cm-1": 62, "speed_km_per_s": 7.7, "lifetime_ps": 4.9, "percent_of_heat": 3.5}, {"branch": 3, "at": "q = (0, 1/7, 0)", "equivalent_wavevectors": 2, "frequency_cm-1": 70, "speed_km_per_s": 7.8, "lifetime_ps": 3.8, "percent_of_heat": 3.4}, {"branch": 3, "at": "q = (0, 1/7, 1/5)", "equivalent_wavevectors": 4, "frequency_cm-1": 100, "speed_km_per_s": 7.6, "lifetime_ps": 2.3, "percent_of_heat": 3.1}, {"branch": 3, "at": "q = (0, 0, 1/5)", "equivalent_wavevectors": 2, "frequency_cm-1": 72, "speed_km_per_s": 8.1, "lifetime_ps": 3.0, "percent_of_heat": 2.5}, {"branch": 3, "at": "q = (1/9, 1/7, −1/5)", "equivalent_wavevectors": 4, "frequency_cm-1": 94, "speed_km_per_s": 7.3, "lifetime_ps": 2.0, "percent_of_heat": 2.4}, {"branch": 1, "at": "q = (0, 0, 1/5)", "equivalent_wavevectors": 2, "frequency_cm-1": 36, "speed_km_per_s": 4.0, "lifetime_ps": 9.5, "percent_of_heat": 2.0}, {"branch": 2, "at": "q = (1/9, 0, −1/5)", "equivalent_wavevectors": 2, "frequency_cm-1": 37, "speed_km_per_s": 4.6, "lifetime_ps": 7.7, "percent_of_heat": 1.9}], "heat_capacity_weighted_anharmonic_linewidth_percent_of_frequency": 7.0, "cubic_forces_at_classical_thermal_displacements_percent_of_harmonic": 21, "four_phonon_percent_of_heat_carrying_phonons_scattering": 18, "tunnelling_percent_of_conductivity": 42}, "ground_state": {"method": "r²SCAN", "program": "dft", "energy_above_hull_meV_per_atom": 13, "magnetic_order": "none"}, "notes_on_the_results": {"notes": ["The direction of the lowest principal value lies along b.", "The conductivity would be 14% higher without four-phonon scattering, and unchanged in the relaxation-time approximation.", "Our own correction for the longest sound waves, which phono3py's mesh samples poorly, gives 10% of the conductivity.", "The grains' walls are taken to scatter every phonon. The conductivity in grains includes 1.1 W/(m K) of tunnelling, which was calculated again with the walls' scattering added to the modes' widths. The values by axis within one grain include tunnelling.", "Tunnelling isn't calculated again for the mean values without four-phonon scattering and with one isotope of each element, but is held at 1.1 W/(m K).", "By the fitted force constants, the lowest optical mode at Γ is 112 cm⁻¹, with 47% of its kinetic energy on Zr, 22% on O (14% on O3), 20% on Ca and 11% on Ti; and the lowest mode of the waves that double the cell, at q = (0, 0, 1/2), is 81 cm⁻¹, moving the atoms mostly along a, with 38% of its kinetic energy on Zr, 24% on O (10% on O3), 23% on Ca and 14% on Ti. A mode can be low because its atoms are heavy, so these shares needn't show which atom is held most loosely.", "At 600 K its phonons are strongly damped. Heat then also shifts their frequencies, which is left out, and can change the value by a third or more.", "A separate calculation of its harmonic spectrum, by frozen waves, found no imaginary mode at its own wavevectors."]}, "run_times": {"this_property": ["Drawing of randomly displaced supercells: 2 s on 4 vCPUs (AMD EPYC).", "r²SCAN single point, 68 runs: from 7 s (80 atoms, 4 k-points) to 27 s (80 atoms, 2×2×2 k-mesh) on 16 vCPUs (AMD EPYC), summing to 15 min.", "r²SCAN single point, 6 runs (60 atoms, 6 k-points): 18 to 22 s each on 4 vCPUs (AMD EPYC), summing to 2.0 min.", "r²SCAN DFPT permittivity and Born charges with their ground state (20 atoms, 36 k-points, further k-points of its own for the field's response): 25 s on 16 vCPUs (AMD EPYC).", "phono3py and FourPhonon, phonon Boltzmann transport with three-phonon scattering and randomly sampled four-phonon processes, after a fit of force constants to given forces (20 atoms, 315 three-phonon q-points): 4.2 min on 16 vCPUs (AMD EPYC).", "Together these used 5.3 vCPU-hours."]}}